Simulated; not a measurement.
{"formula": "PdP2O6", "space_group": "Pmna", "property": "elastic stiffness", "method": {"name": "r²SCAN, from the stresses under strains of about 1% with the atoms relaxed, at 0 K", "program": "dft", "known_error": "In our tests of r²SCAN on semiconductors and insulators without moments, the bulk modulus was typically 6% from the measured one (167 crystals), and the shear modulus 4%, mostly too high (57)."}, "notes": ["The constants are the independent ones, in Voigt's notation, with x along a and y in the plane of a and b.", "The first three moduli are a polycrystal's, as Hill's means of Reuss's and Voigt's bounds, and they give the sound speeds and the Debye temperature. The hydrostatic bulk modulus is a single crystal's, in the limit of zero pressure. The minimum conductivity is Cahill's estimate of what vibrations alone would carry in the same solid fully disordered, at high temperature, and isn't the crystal's.", "An elastically stable crystal can still have unstable vibrations.", "The remaining notes are on the crystal's structure and ground state.", "In our tests on compounds of Rh, Ir, Pd, Pt or Au with oxygen or a halogen, the gap in r²SCAN was typically 30 to 50% narrower than HSE06's, which may itself be too wide."], "caution": "Some of these results are doubtful; see the notes after them.", "values": {"bulk_modulus_GPa": 36.2, "shear_modulus_GPa": 19.6, "young_modulus_GPa": 49.7, "poisson_ratio": 0.27, "elastically_stable": true, "elastic_constants_GPa": {"C11": 158, "C12": 43.7, "C13": 22.2, "C22": 70.0, "C23": -12.0, "C33": 66.2, "C44": 16.3, "C55": 6.5, "C66": 18.3}, "density_g_per_cm3": 3.59, "hydrostatic_bulk_modulus_GPa": 27.8, "bulk_modulus_bounds_GPa": [27.8, 44.6], "shear_modulus_bounds_GPa": [14.9, 24.2], "universal_anisotropy_index": 3.7, "bulk_over_shear_modulus": 1.85, "young_moduli_along_x_y_z_GPa": [116, 52.6, 57.4], "linear_compressibilities_along_x_y_z_per_TPa": [-1.43, 18.4, 18.9], "longitudinal_sound_speed_km_per_s": 4.17, "transverse_sound_speed_km_per_s": 2.33, "mean_sound_speed_km_per_s": 2.6, "debye_temperature_K": 324, "minimum_lattice_thermal_conductivity_W_per_m_K": 0.86}, "structure": {"cell": {"a": 12.495, "b": 4.582, "c": 4.271}, "sites": [["Pd", "2a", 0, 0, 0], ["P", "4f", 0.1722, 0.5, 0], ["O", "4g", 0.25, 0.3523, 0.25], ["O", "8i", 0.1135, 0.2642, 0.8287]], "relaxed_in": "r²SCAN", "starting_structure": "a measured one from the Crystallography Open Database"}, "ground_state": {"method": "r²SCAN", "program": "dft", "energy_above_hull_meV_per_atom": 0, "magnetic_order": "none"}, "notes_on_the_results": {"notes": ["The crystal is so anisotropic that its polycrystal's moduli are only a rough guide."]}, "run_times": {"this_property": ["r²SCAN relaxation in a fixed cell for the elastic constants, 7 runs (18 atoms, 80 k-points): from 7 s (3 steps) to 67 s (9 steps) on 16 vCPUs, summing to 3.3 min."]}}